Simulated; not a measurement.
{"formula": "YZnAl", "space_group": "P6_3/mmc", "property": "electron–phonon coupling and superconductivity", "method": {"name": "An attempt at harmonic phonons and their coupling to the electrons by linear response in r²SCAN, without spin–orbit coupling", "program": "dft", "known_error": "In our tests, several metals that have been made had an imaginary phonon in PBEsol, and of the 48 that didn't, three had one in r²SCAN."}, "notes": ["The remaining notes are on the crystal's structure and ground state.", "A real form can lie above another if it is made at high pressure or temperature. DFT can also misrank two forms, as r²SCAN puts rutile above anatase, and hcp Co above bcc."], "caution": "The crystal's structure or ground state is in some doubt; see the notes after the results.", "values": {"electron_phonon_coupling_lambda": null, "superconducting_temperature_K": null}, "structure": {"cell": {"a": 4.432, "c": 7.298}, "sites": [["Y", "2a", 0, 0, 0], ["Zn", "2c", "1/3", "2/3", 0.25], ["Al", "2d", "1/3", "2/3", 0.75]], "relaxed_in": "r²SCAN", "starting_structure": "a calculated one from the Materials Project"}, "ground_state": {"method": "r²SCAN", "program": "dft", "energy_above_hull_meV_per_atom": 9, "magnetic_order": "none"}, "notes_on_the_results": {"notes": ["No value is given. In r²SCAN it has an imaginary harmonic phonon, of 11.9i meV at Γ. The crystal may distort, or be held by its atoms' own motion, or the functional may be wrong. In that phonon, Al has 63% of the atoms' mean square displacement and Zn 33%. That displacement is 100% along c. Of the mean square motion between Al and its nearest neighbours (Zn), nearly all is across the bonds.", "The remaining notes are on the crystal's structure and ground state.", "The crystal lies 9 meV per atom above another structure of this formula, one built by analogy with a form of HoRhAl, in space group Pnma."]}, "run_times": {"this_property": ["r²SCAN single point, 2 runs (6 atoms): 4 s (100 k-points) and 10 s (847 k-points) on 4 vCPUs (AMD EPYC).", "r²SCAN relaxation (6 atoms, 405 k-points, 4 steps): 9 s on 4 vCPUs (AMD EPYC).", "r²SCAN DFPT electron–phonon coupling with its ground state, Boltzmann resistivity and Eliashberg equations, stopped early after an imaginary phonon (6 atoms, 144 k-points, 18-point q-mesh): 52 s on 16 vCPUs (AMD EPYC).", "Together these used 15 vCPU-minutes."]}}